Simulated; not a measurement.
{"formula": "Sm2CoScO6", "space_group": "P2_1/c", "property": "point defect", "of": {"defect": "interstitial O"}, "method": {"name": "HSE06 supercell at one k-point, with the atoms held where r²SCAN left them after a search in PBEsol, and corrected for its size", "program": "VASP 6.6.1, with our DFT code for the band gap and the permittivities, and pydefect 0.10.1 for the correction"}, "notes": ["Charges from +2 to −2 were calculated, in a supercell of 80 atoms whose images lie 10.8 Å apart. There, at one mean-value k-point, away from Γ, VASP relaxed 15 defect structures with PBEsol, and then, with r²SCAN, the best at each charge that the defect held. A relaxation stops, often at its first step in the second functional, once it is predicted to gain under 4 meV more in the first or 8 meV in the second, and that gain is counted. One that runs out of steps may have up to 50 meV left. The size correction (after Kumagai and Oba) uses a static permittivity of 17.7 to 19.8 by axis.", "Only its likeliest places were calculated, so a lower one may have been missed. Only the nearest neighbours are listed, so longer bonds may be left out. The host's Co may turn high-spin beside a defect, which wasn't sought, so lower states may have been missed.", "HSE06 may make the gap of a non-magnetic compound of Co far too wide, as it does pyrite's by over 1 eV, so levels may lie nearer one edge or both than is given.", "The remaining notes are on the crystal's structure and ground state.", "Sm is calculated as trivalent, with its 4f electrons held in the core, so their moment and levels are left out. Its PAW file is pslibrary's, regenerated with an added f projector that was set by agreement with VASP.", "Sm's empty 4f level may really lie below the conduction band, and narrow the gap.", "The gap in r²SCAN is usually too narrow, unless a real 4f level lies inside it."], "caution": "Some of these results are doubtful; see the notes after them.", "structure": {"cell": {"a": 5.378, "b": 5.567, "c": 9.348, "beta": 124.58}, "sites": [["Sm", "4e", 0.2346, 0.0569, 0.7495], ["Co", "2a", 0, 0, 0], ["Sc", "2d", 0.5, 0, 0.5], ["O", "4e", 0.143, 0.2135, 0.4504], ["O", "4e", 0.2396, 0.6965, 0.4523], ["O", "4e", 0.3322, 0.0264, 0.2398]], "relaxed_in": "r²SCAN", "starting_structure": "a calculated one from the Alexandria database"}, "values": {"host_band_gap_eV": 4.3, "stable_charges": [0, -2], "transition_levels": [{"charges": "0/-2", "above_valence_band_eV": 3.1, "below_conduction_band_eV": 1.2}]}, "ground_state": {"method": "r²SCAN", "program": "our DFT code", "energy_above_hull_meV_per_atom": 9, "magnetic_order_without_4f_moments": "none"}, "notes_on_the_results": {"notes": ["VASP then ran HSE06 on four of the defect's structures and on the perfect cell, with the atoms held. Those are the states that were stable in r²SCAN or might become so, and the hybrid hasn't tested any other charge. The valence-band top is the perfect cell's highest level, moved by r²SCAN's step from its k-point to the true top, and the gap of 4.3 eV is HSE06's by our DFT code. The 4f electrons of Sm are held in the core, so any band edge, level or trapping that they would bring is left out.", "As the Fermi level rises through the gap, the defect's charge goes from 0 to −2. (0/−2) lies 3.10 eV above the valence-band top and 1.20 eV below the conduction-band bottom. It takes more than one electron at once (negative U), and there the charge −1 lies 0.19 eV higher. No positive state was found to be stable in the gap.", "Counting from the valence-band top, the study from r²SCAN's energies, in the same gap, has (0/−2) at 3.09 eV.", "At a charge of −2, it has 1 Sc at 1.96 Å, 2 Sm at 2.08 to 2.16 Å and 3 O at 2.24 to 2.32 Å. At a charge of 0, it has 1 O at 1.49 Å.", "At a charge of 0, HSE06 leaves a force of 1.5 eV/Å, net of any in the perfect cell, on an atom, so that state might gain up to some tenths of an eV by relaxing."], "on_the_method": {"known_error": "This sort of defect wasn't checked systematically, but donors' levels deeper than 0.1 eV were 0.3 eV from measured ones on average, and anion vacancies' 0.5 eV."}}, "run_times": {"this_property": ["Our DFT code, r²SCAN single point (20 atoms, 36 k-points): 12 s on 4 vCPUs (Intel Xeon).", "Our DFT code, HSE06 single point with band energies (20 atoms, 54 k-points, bands at 3 k-points): 1.9 min on 16 vCPUs (AMD EPYC).", "Our DFT code, r²SCAN single point with band energies (20 atoms, 90 k-points, bands at 4 k-points): 24 s on 4 vCPUs (Intel Xeon).", "Our DFT code, r²SCAN DFPT Γ-point phonons, permittivity and Born charges with their ground state (20 atoms, 72 k-points, 288-point k-mesh for the field's response in a reduced basis): 17 min on 16 vCPUs (Intel Xeon).", "pydefect, finite-size charge corrections, 24 runs: 2 to 4 s each on 4 vCPUs (AMD EPYC), summing to 69 s.", "Its runs, timed or not, include those on the perfect crystal, and the semilocal search for the defect's structures."]}}